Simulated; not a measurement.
{"formula": "C15H10Br2O", "space_group": "P-1", "property": "orbital make-up of the electronic states", "method": {"name": "r²SCAN+rVV10, with Löwdin's projections of the states", "program": "our DFT code", "known_error": "In our tests on 61 crystals, our DFT code and VASP agreed within 0.05 eV on a centre and 1 point on a share nine times in ten, but another choice of orbitals often changes a share by 10 to 60% of itself, and typically moves a centre by 0.1 eV, or by 0.3 for an early metal's d and 0.7 for a metal's p."}, "notes": ["Our DFT code projects the states on free atoms' orbitals, made orthogonal by Löwdin's method, and our own script averages over energy, so counts and shares are approximate.", "A shell's centre is the mean energy of the middle 80% of its filled states, over all its element's atoms, and its marks are the means around their 10% and 90% points. Its count includes its share of the bonds, so a formally empty shell has one too.", "What a shell has below the lowest energy that is counted, as in the 2s bands of N, O and F, is left out, so its count can be short.", "Energies are from the valence-band top, and states are counted down to −12 eV. A shell may have gaps between its marks, so its centre is a mean and needn't be a level. Weight in a distant band can pull a mark far out, and the centre too.", "The shares of the highest filled and the lowest empty state are means over any states that are degenerate with them. Those within 0.3 eV can differ, since a flatter band nearby can outweigh that state.", "The rest of the states lies in shells that aren't named, such as most elements' outer s, or in no orbital, as between the atoms.", "These states are calculated without spin–orbit coupling, which would split Br 4p.", "The remaining notes are on the crystal's structure and ground state.", "In a crystal of molecules, the gap in r²SCAN+rVV10 was typically 35 to 45% narrower than by G₀W₀ in our tests."], "values": {"filled_shells": {"C 2p": {"electrons_per_atom": 2.8, "centre_eV": -4.42, "lower_mark_eV": -9.3, "upper_mark_eV": -0.8}, "H 1s": {"electrons_per_atom": 0.7, "centre_eV": -5.92, "lower_mark_eV": -9.8, "upper_mark_eV": -3.0}, "O 2p": {"electrons_per_atom": 4.7, "centre_eV": -4.0, "lower_mark_eV": -8.6, "upper_mark_eV": -1.1}, "Br 4p": {"electrons_per_atom": 5.0, "centre_eV": -2.16, "lower_mark_eV": -5.3, "upper_mark_eV": -0.5}}, "shares_within_0.3_eV_of_the_valence_band_top_percent": {"C 2p": 68, "Br 4p": 29, "O 2p": 1, "the rest": 1}, "shares_within_0.3_eV_of_the_conduction_band_bottom_percent": {"C 2p": 88, "Br 4p": 2, "H 1s": 1, "O 2p": 1, "the rest": 9}, "shares_of_the_highest_filled_state_percent": {"C 2p": 67, "Br 4p": 31, "O 2p": 2, "the rest": 1}, "shares_of_the_lowest_empty_state_percent": {"C 2p": 89, "Br 4p": 1, "H 1s": 1, "O 2p": 1, "the rest": 8}}, "structure": {"cell": {"a": 5.705, "b": 11.127, "c": 11.67, "alpha": 114.62, "beta": 99.97, "gamma": 99.11}, "sites": [["C", "2i", 0.0118, 0.4705, 0.3041], ["C", "2i", 0.0172, 0.1654, 0.3487], ["C", "2i", 0.0327, 0.4195, 0.6505], ["C", "2i", 0.0839, 0.2848, 0.5965], ["C", "2i", 0.1031, 0.1399, 0.2381], ["C", "2i", 0.1668, 0.2595, 0.4721], ["C", "2i", 0.2899, 0.2752, 0.6935], ["C", "2i", 0.3152, 0.7507, 0.151], ["C", "2i", 0.3392, 0.2103, 0.2535], ["C", "2i", 0.3333, 0.147, 0.663], ["C", "2i", 0.3577, 0.6226, 0.1178], ["C", "2i", 0.4005, 0.3311, 0.4841], ["C", "2i", 0.4436, 0.3896, 0.8036], ["C", "2i", 0.4697, 0.8671, 0.2593], ["C", "2i", 0.4892, 0.3073, 0.3755], ["H", "2i", -0.0129, 0.066, 0.1422], ["H", "2i", 0.0497, 0.3726, 0.2639], ["H", "2i", 0.1661, 0.889, 0.6621], ["H", "2i", 0.2019, 0.7993, 0.3658], ["H", "2i", 0.2158, 0.0571, 0.577], ["H", "2i", 0.2366, 0.5328, 0.0333], ["H", "2i", 0.3277, 0.6374, 0.6138], ["H", "2i", 0.4121, 0.49, 0.8278], ["H", "2i", 0.4328, 0.9664, 0.2842], ["H", "2i", 0.5191, 0.4046, 0.5796], ["O", "2i", 0.1352, 0.8198, 0.4407], ["Br", "2i", 0.033, 0.7678, 0.0513], ["Br", "2i", 0.4657, 0.172, 0.1051]], "relaxed_in": "r²SCAN+rVV10", "starting_structure": "a measured one from the Crystallography Open Database"}, "ground_state": {"method": "r²SCAN+rVV10", "program": "our DFT code", "energy_above_hull_meV_per_atom": 289, "magnetic_order": "none"}, "notes_on_the_results": {"notes": ["The remaining notes are on the crystal's structure and ground state.", "Its volume ends 5% smaller than in the measured structure from which it began. The calculation leaves out thermal and zero-point expansion."]}, "run_times": {"this_property": ["Our DFT code, r²SCAN+rVV10 single point with density of states (56 atoms, 45 k-points, 360-point k-mesh for the density of states): 3.1 min on 16 vCPUs (Intel Xeon)."]}}